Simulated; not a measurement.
{"subject": "Diffusion of Nb along the Σ7 (21-30)[0001] symmetric tilt boundary of Ru (hcp)", "series": ["Solutes and the host's own atoms diffusing along the Σ7 (21-30)[0001] symmetric tilt boundary of Ru (hcp), in which the moving element changes", "Diffusion of Nb along grain boundaries of Ru (hcp), in which the boundary changes", "Diffusion of Nb along the Σ7 (21-30)[0001] symmetric tilt boundary of metals, in which the host changes"], "method": "Plane-wave PAW r²SCAN, at a cutoff of 450 eV, with no spin–orbit coupling, zero-point energy, tunnelling or entropy. The periodic cell has 108 sites and one defect, 8.3 Å from its images. Its size is fixed, as are the atoms at its second boundary, 12.2 Å away. The perfect crystal's cell has 96 sites, and meshes that are about as dense. A learned potential proposed the defect's forms and the hops between them, some of several atoms at once, within about 4.5 Å of the boundary. An optimiser of ours then relaxed on r²SCAN's forces the forms that might be lowest, and the forms and saddles of the lowest routes, aiming at 0.03 eV/Å, on 6 k-points and with a Gaussian smearing of 0.25 eV. Those runs had no spin. It passed by those of the host's hops that the potential, corrected by the case's DFT results, put about 0.3 eV or more under their route's top. For some lesser hop it found only a path that stays under the route's top, and no saddle. Hops in which atoms pass from site to site in a ring round the cell were left out. Each relaxed hop was traced from end to end, in steps that move no atom by more than about 1 Å, so a short one may have no points but its ends and its top. No frequencies were calculated. Each energy is a single point on 39 k-points, with a search for lower electronic states, extrapolated from a smearing of 0.15 eV. There the program solves a few k-points and interpolates to the rest, and the search's trials take a coarser mesh. The other methods are such single points on r²SCAN's deciding structures, on 39 k-points, scaled to their own volume of Ru: PBEsol (360 eV, lengths × 0.9954) and RPBE (360 eV, lengths × 1.0116). Lengths, charges and moments are r²SCAN's. A route is a chain of hops that carries Nb on without end, at least partly along the named direction, and its migration barrier is its highest point over that defect's lowest form. A guest and its vacancy or extra atom travel together, within about half the cell's width, so routes on which they part are left out. Each activation energy counts from the lowest state in its own cell, so where the boundary binds the mover it can have a higher one than the crystal and still carry more. An activation energy adds the cost of forming that defect from the lowest state of Nb in the same cell, with the host's atoms taken from or given to the perfect crystal.", "known_errors": "In random cases without a gap, a second search, twice as hard and on another potential, changed the easiest direction's value by 0.03 eV on average (2% of the mean value), and by over 0.1 eV in 4 of 32, and the other direction's by 0.02 eV on average (1% of the mean value), and by over 0.1 eV in 3 of 32. In tests, mostly of metals' grain boundaries, a new search in a cell of about twice the area changed the easiest direction's value by 0.15 eV on average (8% of the mean value), and by over 0.1 eV in 7 of 12, and the other direction's by 0.13 eV on average (6% of the mean value), and by over 0.1 eV in 3 of 11. One ordered boundary or interface at 0 K isn't a real one, which is more disordered and has many routes.", "lab_check": "This sort missed its lab check, of activation energies in metals. Differences between guests in one metal were off by 0.41 eV, or 148% of their measured size. Differences between metals' self-diffusion were off by 0.50 eV, or 54% of their measured size. Most guests' measurements are of the triple product, which includes segregation, and were compared with the route's top over the guest in the perfect crystal. The median of three of our higher-energy boundaries stood for a polycrystal. Each was taken in its easiest direction, though a real polycrystal needs the harder ones too.", "clean_boundary": {"method": "r²SCAN", "crystal": "hcp", "sigma": 7, "disorientation_deg": 21.79, "energy_J_m2": 1.841, "excess_volume_A": 0.29, "work_of_separation_J_m2": 5.22, "roomiest_hole_radius_A": 2.02, "roomiest_hole_radius_in_the_bulk_A": 1.89, "repeat_in_coincidence_cells": 1, "found_by": "A search of 1,330 trials on interatomic potentials, ranked by the learned PET-MAD, varied the grains' slide, the boundary's number of atoms and its repeat, at the crystal's composition. r²SCAN relaxed the lowest candidates, and this is the lowest of those that ended soundly, or the simplest that ties with it."}, "doubts": ["Some of these results are doubtful; see the notes after them."], "in_the_perfect_crystal": [{"defect": "Nb on a site", "searched": {"PET-MAD": {"starts": 5, "forms": 1}, "r²SCAN": {"forms": 1}}, "forms": [{"form": "A", "Nb": {"neighbours_A": {"Ru": [2.67, 2.67, 2.67, 2.67, 2.68, 2.68, 2.74, 2.74, 2.74, 2.74, 2.74, 2.74]}, "next_atom_beyond_those_A": 3.77, "Voronoi_volume_A3": 14.0, "from_the_nearest_Ru_site_A": 0.0, "Bader_charge_e": 1.32}, "over_the_lowest_form_eV": {"r²SCAN": 0.0}}], "lowest_form_over_the_lowest_state_of_Nb_here_eV": {"r²SCAN": 0.0, "PBEsol": 0.0, "RPBE": 0.0}}, {"defect": "Nb in place of Ru, with one Ru vacancy", "searched": {"PET-MAD": {"starts": 40, "forms": 11, "paths": 45}, "r²SCAN": {"forms": 5, "paths": 3, "further_tops_looked_at": 1}}, "forms": [{"form": "A", "Nb": {"neighbours_A": {"Ru": [2.62, 2.62, 2.65, 2.65, 2.74, 2.74, 2.74, 2.77, 2.77, 2.81, 2.81]}, "next_atom_beyond_those_A": 3.66, "Voronoi_volume_A3": 15.5, "from_the_nearest_Ru_site_A": 0.16, "Bader_charge_e": 1.31}, "emptiest_Ru_site_before_it_was_emptied": {"neighbours_A": {"Ru": [2.64, 2.64, 2.64, 2.64, 2.64, 2.64, 2.7, 2.7, 2.7, 2.7, 2.7, 2.7]}, "next_atom_beyond_those_A": 3.78, "Voronoi_volume_A3": 13.5}, "nearest_atom_to_that_site_now_A": 2.49, "Nb_to_that_A": 2.49, "over_the_lowest_form_eV": {"r²SCAN": 0.0}}, {"form": "B", "Nb": {"neighbours_A": {"Ru": [2.63, 2.63, 2.67, 2.68, 2.68, 2.71, 2.72, 2.72, 2.78, 2.8, 2.87]}, "next_atom_beyond_those_A": 3.65, "Voronoi_volume_A3": 15.4, "from_the_nearest_Ru_site_A": 0.14, "Bader_charge_e": 1.3}, "emptiest_Ru_site_before_it_was_emptied": {"neighbours_A": {"Ru": [2.64, 2.64, 2.64, 2.64, 2.64, 2.64, 2.7, 2.7, 2.7, 2.7, 2.7, 2.7]}, "next_atom_beyond_those_A": 3.78, "Voronoi_volume_A3": 13.5}, "nearest_atom_to_that_site_now_A": 2.57, "Nb_to_that_A": 2.57, "over_the_lowest_form_eV": {"r²SCAN": 0.08}}, {"form": "C", "Nb": {"neighbours_A": {"Ru": [2.67, 2.67, 2.67, 2.68, 2.68, 2.68, 2.73, 2.73, 2.74, 2.74, 2.75, 2.75]}, "next_atom_beyond_those_A": 3.77, "Voronoi_volume_A3": 14.0, "from_the_nearest_Ru_site_A": 0.0, "Bader_charge_e": 1.31}, "emptiest_Ru_site_before_it_was_emptied": {"neighbours_A": {"Ru": [2.64, 2.64, 2.64, 2.64, 2.64, 2.64, 2.7, 2.7, 2.7, 2.7, 2.7, 2.7]}, "next_atom_beyond_those_A": 3.78, "Voronoi_volume_A3": 13.5}, "nearest_atom_to_that_site_now_A": 2.61, "Nb_to_that_A": 4.69, "over_the_lowest_form_eV": {"r²SCAN": 0.17}}], "lowest_form_over_the_lowest_state_of_Nb_here_eV": {"r²SCAN": 2.68, "PBEsol": 2.9, "RPBE": 2.54}, "main_hops": [{"hop": 1, "between_forms": ["B", "B"], "atoms_that_move_A": [["Nb", 2.43]], "Nb_at_the_top": {"neighbours_A": {"Ru": [2.44, 2.47, 2.47, 2.5, 2.91, 2.91, 2.91, 2.91]}, "next_atom_beyond_those_A": 3.51, "Voronoi_volume_A3": 17.3, "Bader_charge_e": 1.3}, "top_over_its_two_ends_eV": {"r²SCAN": [1.36, 1.36]}, "top_over_the_lowest_form_eV": {"r²SCAN": 1.43}}, {"hop": 2, "between_forms": ["B", "one that isn't listed"], "atoms_that_move_A": [["Ru", 2.66]], "Ru_at_the_top": {"neighbours_A": {"Ru": [2.4, 2.45, 2.45, 2.54, 2.8, 2.8, 2.86, 2.86]}, "next_atom_beyond_those_A": 3.41, "Voronoi_volume_A3": 16.8, "Bader_charge_e": 0.06}, "top_over_the_lowest_form_eV": {"r²SCAN": 2.31}}, {"hop": 3, "between_forms": ["B", "C"], "atoms_that_move_A": [["Ru", 2.64]], "Ru_at_the_top": {"neighbours_A": {"Ru": [2.39, 2.44, 2.44, 2.55, 2.81, 2.81, 2.82, 2.82]}, "next_atom_beyond_those_A": 3.47, "Voronoi_volume_A3": 16.8, "Bader_charge_e": 0.06}, "top_over_its_two_ends_eV": {"r²SCAN": [2.29, 2.2]}, "top_over_the_lowest_form_eV": {"r²SCAN": 2.37}}], "lowest_route_in_any_direction": {"hops_in_a_repeat": 6, "repeat_A": 2.7, "highest_hop": 3, "migration_barrier_eV": {"r²SCAN": 2.37, "PBEsol": 2.44, "RPBE": 2.18}}}, {"defect": "Nb as an interstitial, or on a site beside an interstitial Ru atom", "not_calculated": "The learned potential put this defect's forms, and any routes that it found, over 1 eV above another's."}], "at_the_boundary": [{"defect": "Nb on a site", "searched": {"PET-MAD": {"starts": 35, "forms": 19}, "r²SCAN": {"forms": 1}}, "forms": [{"form": "A", "Nb": {"height_A": 0.73, "neighbours_A": {"Ru": [2.68, 2.73, 2.77, 2.83, 2.83, 2.92, 2.92, 2.93, 2.93, 3.0, 3.01, 3.17, 3.26]}, "next_atom_beyond_those_A": 3.44, "Voronoi_volume_A3": 17.1, "from_the_nearest_Ru_site_A": 0.28, "Bader_charge_e": 1.33}, "over_the_lowest_form_eV": {"r²SCAN": 0.0}}], "lowest_form_over_the_lowest_state_of_Nb_here_eV": {"r²SCAN": 0.0, "PBEsol": 0.0, "RPBE": 0.0}}, {"defect": "Nb in place of Ru, with one Ru vacancy", "searched": {"PET-MAD": {"starts": 292, "forms": 261, "paths": 686}, "r²SCAN": {"forms": 31, "paths": 20, "further_tops_looked_at": 18}}, "forms": [{"form": "A", "Nb": {"height_A": 0.73, "neighbours_A": {"Ru": [2.73, 2.74, 2.81, 2.81, 2.85, 2.85, 2.88, 2.9, 3.05, 3.06, 3.1, 3.18]}, "next_atom_beyond_those_A": 3.69, "Voronoi_volume_A3": 18.1, "from_the_nearest_Ru_site_A": 0.44, "Bader_charge_e": 1.3}, "emptiest_Ru_site_before_it_was_emptied": {"height_A": 0.61, "neighbours_A": {"Ru": [2.38, 2.41, 2.55, 2.62, 2.62, 2.65, 2.65, 2.69, 2.91, 3.07, 3.07]}, "next_atom_beyond_those_A": 3.51, "Voronoi_volume_A3": 14.0}, "nearest_atom_to_that_site_now_A": 2.07, "Nb_to_that_A": 2.07, "over_the_lowest_form_eV": {"r²SCAN": 0.0}}, {"form": "B", "Nb": {"height_A": 0.89, "neighbours_A": {"Ru": [2.44, 2.62, 2.62, 2.75, 2.75, 2.81, 2.81, 2.93, 2.93, 2.94, 3.05]}, "next_atom_beyond_those_A": 3.18, "Voronoi_volume_A3": 15.5, "from_the_nearest_Ru_site_A": 0.17, "Bader_charge_e": 1.26}, "emptiest_Ru_site_before_it_was_emptied": {"height_A": 0.61, "neighbours_A": {"Ru": [2.38, 2.41, 2.55, 2.62, 2.62, 2.65, 2.65, 2.69, 2.91, 3.07, 3.07]}, "next_atom_beyond_those_A": 3.51, "Voronoi_volume_A3": 14.0}, "nearest_atom_to_that_site_now_A": 2.12, "Nb_to_that_A": 4.8, "over_the_lowest_form_eV": {"r²SCAN": 0.57}}, {"form": "C", "Nb": {"height_A": 0.77, "neighbours_A": {"Ru": [2.61, 2.64, 2.68, 2.68, 2.73, 2.74, 2.78, 2.78, 2.82, 2.87, 2.87, 2.99]}, "next_atom_beyond_those_A": 3.78, "Voronoi_volume_A3": 14.8, "from_the_nearest_Ru_site_A": 0.15, "Bader_charge_e": 1.3}, "emptiest_Ru_site_before_it_was_emptied": {"height_A": 0.61, "neighbours_A": {"Ru": [2.38, 2.41, 2.55, 2.62, 2.62, 2.65, 2.65, 2.69, 2.91, 3.07, 3.07]}, "next_atom_beyond_those_A": 3.51, "Voronoi_volume_A3": 14.0}, "nearest_atom_to_that_site_now_A": 2.12, "Nb_to_that_A": 4.1, "over_the_lowest_form_eV": {"r²SCAN": 0.64}}, {"form": "D", "Nb": {"height_A": 0.45, "neighbours_A": {"Ru": [2.46, 2.54, 2.61, 2.64, 2.66, 2.72, 2.74, 2.78, 2.85, 2.87]}, "next_atom_beyond_those_A": 3.41, "Voronoi_volume_A3": 15.2, "from_the_nearest_Ru_site_A": 0.26, "Bader_charge_e": 1.26}, "emptiest_Ru_site_before_it_was_emptied": {"height_A": 0.61, "neighbours_A": {"Ru": [2.38, 2.41, 2.55, 2.62, 2.62, 2.65, 2.65, 2.69, 2.91, 3.07, 3.07]}, "next_atom_beyond_those_A": 3.51, "Voronoi_volume_A3": 14.0}, "nearest_atom_to_that_site_now_A": 2.17, "Nb_to_that_A": 2.38, "over_the_lowest_form_eV": {"r²SCAN": 0.93}}, {"form": "E", "Nb": {"height_A": 1.95, "neighbours_A": {"Ru": [2.63, 2.64, 2.68, 2.68, 2.73, 2.73, 2.73, 2.78, 2.78, 2.81, 2.87]}, "next_atom_beyond_those_A": 3.74, "Voronoi_volume_A3": 15.6, "from_the_nearest_Ru_site_A": 0.13, "Bader_charge_e": 1.29}, "emptiest_Ru_site_before_it_was_emptied": {"height_A": 0.56, "neighbours_A": {"Ru": [2.56, 2.59, 2.61, 2.62, 2.65, 2.65, 2.65, 2.66, 2.66, 2.66, 2.66]}, "next_atom_beyond_those_A": 3.6, "Voronoi_volume_A3": 13.4}, "nearest_atom_to_that_site_now_A": 2.43, "Nb_to_that_A": 2.46, "over_the_lowest_form_eV": {"r²SCAN": 1.51}}, {"form": "F", "Nb": {"height_A": 0.74, "neighbours_A": {"Ru": [2.54, 2.62, 2.62, 2.63, 2.7, 2.78, 2.78, 2.82, 2.82, 2.87]}, "next_atom_beyond_those_A": 3.37, "Voronoi_volume_A3": 16.1, "from_the_nearest_Ru_site_A": 0.32, "Bader_charge_e": 1.31}, "emptiest_Ru_site_before_it_was_emptied": {"height_A": 2.07, "neighbours_A": {"Ru": [2.59, 2.61, 2.61, 2.64, 2.64, 2.67, 2.67, 2.69, 2.7, 2.76, 2.79, 2.88]}, "next_atom_beyond_those_A": 3.79, "Voronoi_volume_A3": 13.6}, "nearest_atom_to_that_site_now_A": 2.27, "Nb_to_that_A": 2.27, "over_the_lowest_form_eV": {"r²SCAN": 1.96}}, {"form": "G", "Nb": {"height_A": 0.51, "neighbours_A": {"Ru": [2.53, 2.64, 2.68, 2.69, 2.69, 2.7, 2.7, 2.71, 2.74, 2.76, 2.76]}, "next_atom_beyond_those_A": 3.53, "Voronoi_volume_A3": 14.2, "from_the_nearest_Ru_site_A": 0.06, "Bader_charge_e": 1.28}, "emptiest_Ru_site_before_it_was_emptied": {"height_A": 2.08, "neighbours_A": {"Ru": [2.64, 2.64, 2.65, 2.65, 2.67, 2.69, 2.71, 2.71, 2.71, 2.74, 2.77, 2.79]}, "next_atom_beyond_those_A": 3.6, "Voronoi_volume_A3": 13.9}, "nearest_atom_to_that_site_now_A": 2.6, "Nb_to_that_A": 3.58, "over_the_lowest_form_eV": {"r²SCAN": 2.17}}], "main_hops": [{"hop": 1, "between_forms": ["B", "C"], "atoms_that_move_A": [["Ru", 2.61], ["Nb", 2.47], ["Ru", 2.28], ["Ru", 2.25]], "Nb_at_the_top": {"height_A": 0.76, "neighbours_A": {"Ru": [2.53, 2.57, 2.64, 2.7, 2.71, 2.87, 3.03, 3.14, 3.17]}, "next_atom_beyond_those_A": 3.31, "Voronoi_volume_A3": 17.4, "Bader_charge_e": 1.29}, "top_over_its_two_ends_eV": {"r²SCAN": [1.66, 1.59]}, "top_over_the_lowest_form_eV": {"r²SCAN": 2.23}}, {"hop": 2, "between_forms": ["F", "E"], "atoms_that_move_A": [["Nb", 2.14]], "Nb_at_the_top": {"height_A": 1.3, "neighbours_A": {"Ru": [2.49, 2.49, 2.49, 2.56]}, "next_atom_beyond_those_A": 2.91, "Voronoi_volume_A3": 17.5, "Bader_charge_e": 1.3}, "top_over_its_two_ends_eV": {"r²SCAN": [0.69, 1.13]}, "top_over_the_lowest_form_eV": {"r²SCAN": 2.64}}, {"hop": 3, "between_forms": ["D", "G"], "atoms_that_move_A": [["Ru", 2.52], ["Ru", 2.17]], "Ru_at_the_top": {"height_A": 1.76, "neighbours_A": {"Ru": [2.43, 2.44, 2.46, 2.59, 2.69, 2.8, 2.83, 2.89, 2.9]}, "next_atom_beyond_those_A": 3.37, "Voronoi_volume_A3": 15.6, "Bader_charge_e": -0.0}, "top_over_its_two_ends_eV": {"r²SCAN": [1.91, 0.67]}, "top_over_the_lowest_form_eV": {"r²SCAN": 2.84}}, {"hop": 4, "between_forms": ["D", "G"], "atoms_that_move_A": [["Ru", 2.65]], "Ru_at_the_top": {"height_A": 1.05, "neighbours_A": {"Ru": [2.43, 2.43, 2.47, 2.51, 2.66, 2.76], "Nb": [2.7]}, "next_atom_beyond_those_A": 3.06, "Voronoi_volume_A3": 16.3, "Bader_charge_e": -0.08}, "top_over_its_two_ends_eV": {"r²SCAN": [2.0, 0.76]}, "top_over_the_lowest_form_eV": {"r²SCAN": 2.93}}], "lowest_route_along_[0001]": {"hops_in_a_repeat": 6, "repeat_A": {"[0001]": 4.26, "[4-510]": 0.0}, "highest_hop": 1, "migration_barrier_eV": {"r²SCAN": 2.23, "PBEsol": 2.47, "RPBE": 2.11}}, "lowest_route_along_[4-510]": {"highest_hop": 4, "migration_barrier_eV": {"r²SCAN": 2.93, "PBEsol": 3.12, "RPBE": 2.68}}}, {"defect": "Nb as an interstitial, or on a site beside an interstitial Ru atom", "searched": {"PET-MAD": {"starts": 207, "forms": 93, "paths": 2318}, "r²SCAN": {"forms": 37, "paths": 20, "further_tops_looked_at": 49}}, "forms": [{"form": "A", "Nb": {"height_A": 0.6, "neighbours_A": {"Ru": [2.7, 2.79, 2.81, 2.94, 2.94, 2.94, 2.95, 2.95, 2.95, 2.98, 2.98, 3.37, 3.39, 3.4, 3.45, 3.55, 3.55]}, "next_atom_beyond_those_A": 4.39, "Voronoi_volume_A3": 18.0, "from_the_nearest_Ru_site_A": 0.4, "Bader_charge_e": 1.33}, "Ru_atom_farthest_off_a_site": {"height_A": 0.49, "neighbours_A": {"Ru": [2.14, 2.48, 2.55, 2.55, 2.57, 2.59, 2.62, 2.62, 2.69]}, "next_atom_beyond_those_A": 3.46, "Voronoi_volume_A3": 13.2, "from_the_nearest_Ru_site_A": 1.48}, "Nb_to_that_A": 4.4, "host_atoms_well_off_their_sites": 1, "over_the_lowest_form_eV": {"r²SCAN": 0.0}}, {"form": "B", "Nb": {"height_A": 0.62, "neighbours_A": {"Ru": [2.7, 2.86, 2.87, 2.92, 2.92, 2.93, 2.93, 2.95, 2.96, 2.97, 2.97, 3.15, 3.15, 3.41, 3.45, 3.48, 3.52, 3.59, 3.59]}, "next_atom_beyond_those_A": 4.45, "Voronoi_volume_A3": 17.8, "from_the_nearest_Ru_site_A": 0.38, "Bader_charge_e": 1.35}, "Ru_atom_farthest_off_a_site": {"height_A": 0.59, "neighbours_A": {"Ru": [2.23, 2.37, 2.38, 2.52, 2.53]}, "next_atom_beyond_those_A": 2.85, "Voronoi_volume_A3": 14.2, "from_the_nearest_Ru_site_A": 1.22}, "Nb_to_that_A": 3.15, "host_atoms_well_off_their_sites": 2, "over_the_lowest_form_eV": {"r²SCAN": 0.02}}, {"form": "C", "Nb": {"height_A": 0.97, "neighbours_A": {"Ru": [2.66, 2.7, 2.7, 2.7, 2.72, 2.72, 2.78, 2.8, 2.8, 2.81, 2.85, 2.85, 3.15]}, "next_atom_beyond_those_A": 3.78, "Voronoi_volume_A3": 14.7, "from_the_nearest_Ru_site_A": 0.18, "Bader_charge_e": 1.32}, "Ru_atom_farthest_off_a_site": {"height_A": 0.6, "neighbours_A": {"Ru": [2.25, 2.39, 2.39, 2.51, 2.53]}, "next_atom_beyond_those_A": 2.85, "Voronoi_volume_A3": 14.3, "from_the_nearest_Ru_site_A": 1.22}, "Nb_to_that_A": 2.85, "host_atoms_well_off_their_sites": 2, "over_the_lowest_form_eV": {"r²SCAN": 0.72}}, {"form": "D", "Nb": {"height_A": 1.1, "neighbours_A": {"Ru": [2.57, 2.59, 2.63, 2.68, 2.74, 2.76, 2.77, 2.89, 2.92, 2.94, 3.11]}, "next_atom_beyond_those_A": 3.55, "Voronoi_volume_A3": 16.0, "from_the_nearest_Ru_site_A": 0.13, "Bader_charge_e": 1.29}, "Ru_atom_farthest_off_a_site": {"height_A": 0.5, "neighbours_A": {"Ru": [2.15, 2.46, 2.51, 2.55, 2.56, 2.64, 2.64, 2.68], "Nb": [2.63]}, "next_atom_beyond_those_A": 3.4, "Voronoi_volume_A3": 13.1, "from_the_nearest_Ru_site_A": 1.51}, "Nb_to_that_A": 2.63, "host_atoms_well_off_their_sites": 1, "over_the_lowest_form_eV": {"r²SCAN": 0.91}}, {"form": "E", "Nb": {"height_A": 2.29, "neighbours_A": {"Ru": [2.57, 2.59, 2.63, 2.67, 2.75, 2.76, 2.76, 2.88, 2.9, 2.92, 3.13]}, "next_atom_beyond_those_A": 3.56, "Voronoi_volume_A3": 15.9, "from_the_nearest_Ru_site_A": 0.17, "Bader_charge_e": 1.28}, "Ru_atom_farthest_off_a_site": {"height_A": 0.48, "neighbours_A": {"Ru": [2.15, 2.48, 2.54, 2.56, 2.58, 2.58, 2.63, 2.66, 2.72]}, "next_atom_beyond_those_A": 3.49, "Voronoi_volume_A3": 13.5, "from_the_nearest_Ru_site_A": 1.47}, "Nb_to_that_A": 3.7, "host_atoms_well_off_their_sites": 2, "over_the_lowest_form_eV": {"r²SCAN": 0.97}}, {"form": "F", "Nb": {"height_A": 1.76, "neighbours_A": {"Ru": [2.45, 2.59, 2.61, 2.63, 2.7, 2.71, 2.71, 2.73, 2.76, 2.81, 2.97]}, "next_atom_beyond_those_A": 3.33, "Voronoi_volume_A3": 14.3, "from_the_nearest_Ru_site_A": 0.08, "Bader_charge_e": 1.3}, "Ru_atom_farthest_off_a_site": {"height_A": 0.48, "neighbours_A": {"Ru": [2.15, 2.48, 2.51, 2.57, 2.57, 2.6, 2.62, 2.65, 2.68]}, "next_atom_beyond_those_A": 3.33, "Voronoi_volume_A3": 13.2, "from_the_nearest_Ru_site_A": 1.49}, "Nb_to_that_A": 3.33, "host_atoms_well_off_their_sites": 1, "over_the_lowest_form_eV": {"r²SCAN": 1.26}}, {"form": "G", "Nb": {"height_A": 1.61, "neighbours_A": {"Ru": [2.19, 2.49, 2.57, 2.58, 2.58, 2.68, 2.73, 2.73, 2.88]}, "next_atom_beyond_those_A": 3.41, "Voronoi_volume_A3": 14.4, "from_the_nearest_Ru_site_A": 0.62, "Bader_charge_e": 1.2}, "Ru_atom_farthest_off_a_site": {"height_A": 0.56, "neighbours_A": {"Nb": [2.19], "Ru": [2.43, 2.52, 2.56, 2.57, 2.59, 2.6, 2.61, 2.62]}, "next_atom_beyond_those_A": 3.46, "Voronoi_volume_A3": 12.9, "from_the_nearest_Ru_site_A": 1.57}, "Nb_to_that_A": 2.19, "host_atoms_well_off_their_sites": 1, "over_the_lowest_form_eV": {"r²SCAN": 1.71}}, {"form": "H", "Nb": {"height_A": 1.72, "neighbours_A": {"Ru": [2.44, 2.6, 2.62, 2.67, 2.7, 2.72, 2.76, 2.77, 2.79, 2.83]}, "next_atom_beyond_those_A": 3.22, "Voronoi_volume_A3": 15.6, "from_the_nearest_Ru_site_A": 0.16, "Bader_charge_e": 1.29}, "Ru_atom_farthest_off_a_site": {"height_A": 0.5, "neighbours_A": {"Ru": [2.15, 2.5, 2.56, 2.56, 2.58, 2.63, 2.64, 2.65, 2.66]}, "next_atom_beyond_those_A": 3.39, "Voronoi_volume_A3": 13.5, "from_the_nearest_Ru_site_A": 1.51}, "Nb_to_that_A": 3.5, "host_atoms_well_off_their_sites": 2, "over_the_lowest_form_eV": {"r²SCAN": 3.57}}], "main_hops": [{"hop": 1, "between_forms": ["E", "G"], "atoms_that_move_A": [["Ru", 2.54], ["Nb", 2.28], ["Ru", 1.56]], "Nb_at_the_top": {"height_A": 1.63, "neighbours_A": {"Ru": [2.3, 2.39, 2.51, 2.52, 2.54]}, "next_atom_beyond_those_A": 2.82, "Voronoi_volume_A3": 14.7, "Bader_charge_e": 1.22}, "top_over_its_two_ends_eV": {"r²SCAN": [1.27, 0.53]}, "top_over_the_lowest_form_eV": {"r²SCAN": 2.24}}, {"hop": 2, "between_forms": ["D", "C"], "atoms_that_move_A": [["Ru", 2.78], ["Nb", 2.52], ["Ru", 2.43], ["Ru", 1.28]], "Nb_at_the_top": {"height_A": 0.96, "neighbours_A": {"Ru": [2.5, 2.52, 2.53, 2.55, 2.59]}, "next_atom_beyond_those_A": 3.17, "Voronoi_volume_A3": 17.4, "Bader_charge_e": 1.28}, "top_over_its_two_ends_eV": {"r²SCAN": [3.37, 3.57]}, "top_over_the_lowest_form_eV": {"r²SCAN": 4.29}}, {"hop": 3, "between_forms": ["F", "H"], "atoms_that_move_A": [["Ru", 2.59]], "Ru_at_the_top": {"height_A": 0.02, "neighbours_A": {"Ru": [2.29, 2.4, 2.5, 2.5, 2.87], "Nb": [2.64]}, "next_atom_beyond_those_A": 3.02, "Voronoi_volume_A3": 15.6, "Bader_charge_e": -0.14}, "top_over_its_two_ends_eV": {"r²SCAN": [3.1, 0.79]}, "top_over_the_lowest_form_eV": {"r²SCAN": 4.35}}], "lowest_route_along_[0001]": {"hops_in_a_repeat": 3, "repeat_A": {"[0001]": 4.26, "[4-510]": 0.0}, "highest_hop": 1, "migration_barrier_eV": {"r²SCAN": 2.24, "PBEsol": 2.37, "RPBE": 2.07}}, "lowest_route_along_[4-510]": {"hops_in_a_repeat": 9, "repeat_A": {"[0001]": 0.0, "[4-510]": 7.15}, "highest_hop": 3, "migration_barrier_eV": {"r²SCAN": 4.35, "PBEsol": 4.62, "RPBE": 4.04}}}], "result": {"in the perfect crystal": {"carried_in_r²SCAN_by": "Nb in place of Ru, with one Ru vacancy", "activation_energy_eV": {"r²SCAN": 5.06, "PBEsol": 5.34, "RPBE": 4.72}}, "along [0001]": {"carried_in_r²SCAN_by": "Nb as an interstitial, or on a site beside an interstitial Ru atom", "activation_energy_eV": {"r²SCAN": 3.34, "PBEsol": 3.55, "RPBE": 3.13}}, "along [4-510]": {"carried_in_r²SCAN_by": "Nb in place of Ru, with one Ru vacancy", "activation_energy_eV": {"r²SCAN": 4.19, "PBEsol": 4.47, "RPBE": 3.89}}, "segregation_energy_eV_negative_if_bound": {"r²SCAN": -1.15, "PBEsol": -1.23, "RPBE": -1.05}, "easiest_top_over_the_lowest_state_in_the_perfect_crystal_eV": {"r²SCAN": 2.2, "PBEsol": 2.32, "RPBE": 2.08}, "easiest_direction_less_the_perfect_crystal_eV": {"r²SCAN": -1.71, "PBEsol": -1.79, "RPBE": -1.59}, "agreement": "The methods agree on the sign. In r²SCAN, PBEsol and RPBE the activation energy is lower along the boundary. They span 0.20 eV, or 11% of the largest.", "with_the_segregation_energy_counted": {"about": "That difference plus the segregation energy is the change in the activation energy of the flux of Nb, while it's dilute and in equilibrium with the perfect crystal. A strongly bound one soon fills its sites, and then gains less.", "easiest_direction_less_the_perfect_crystal_eV": {"r²SCAN": -2.86, "PBEsol": -3.02, "RPBE": -2.64}, "agreement": "The methods agree on the sign. In r²SCAN, PBEsol and RPBE that flux has a lower activation energy along the boundary. They span 0.38 eV, or 13% of the largest."}, "log10_rates": {"about": "The common logarithm of (kT/h) exp(−E/kT), per second, with that activation energy as E. The prefactor is assumed, and entropies and correlation are left out, so it may be off by a few powers of ten.", "at_100_C": {"easiest direction": {"r²SCAN": -32.2, "PBEsol": -35.1, "RPBE": -29.4, "spread": 5.7}, "perfect crystal": {"r²SCAN": -55.4, "PBEsol": -59.2, "RPBE": -50.9, "spread": 8.3}}, "at_400_C": {"easiest direction": {"r²SCAN": -11.9, "PBEsol": -13.4, "RPBE": -10.3, "spread": 3.1}, "perfect crystal": {"r²SCAN": -24.7, "PBEsol": -26.8, "RPBE": -22.2, "spread": 4.6}}}}, "structures": {"of": "Nb as an interstitial, or on a site beside an interstitial Ru atom, at the boundary, relaxed in r²SCAN", "cell_A": [[4.2623, 7.1544, 0.0], [-4.2623, 7.1544, 0.0], [0.0, 0.0, 24.4834]], "boundary_at_z_A": 12.24, "symbols": "Ru Ru Ru Ru Ru Ru Ru Ru Ru Ru Ru Ru Ru Ru Ru Ru Ru Ru Ru Ru Ru Ru Ru Ru Ru Ru Ru Ru Ru Ru Ru Ru Ru Ru Ru Ru Ru Ru Ru Ru Ru Ru Ru Ru Ru Ru Ru Ru Ru Ru Ru Ru Ru Ru Ru Ru Ru Ru Ru Ru Ru Ru Ru Ru Ru Ru Ru Ru Ru Ru Ru Ru Ru Ru Ru Ru Ru Ru Ru Ru Ru Ru Ru Ru Ru Ru Ru Ru Ru Ru Ru Ru Ru Ru Ru Ru Ru Ru Ru Ru Ru Ru Ru Ru Ru Ru Ru Ru Nb", "lowest_form_A": [[1.07, 2.71, 0.56], [3.2, 4.31, 0.59], [1.07, 0.13, 0.99], [3.2, 1.68, 1.77], [1.07, 2.33, 22.51], [3.2, 6.45, 23.43], [1.07, 4.99, 23.68], [3.2, 1.66, 23.88], [1.07, 9.87, 0.56], [3.2, 11.46, 0.59], [1.07, 7.28, 0.99], [3.2, 8.84, 1.77], [1.07, 9.48, 22.51], [3.2, 13.6, 23.43], [1.07, 12.14, 23.68], [3.2, 8.81, 23.88], [1.07, 4.82, 2.04], [3.2, 6.3, 2.31], [1.07, 2.25, 3.1], [3.2, 3.8, 3.27], [1.07, 6.86, 3.8], [3.2, 1.22, 4.25], [1.07, 4.31, 4.74], [3.2, 5.85, 4.99], [1.07, 1.75, 5.68], [3.2, 3.28, 5.93], [1.07, 6.36, 6.47], [3.2, 0.73, 6.85], [1.07, 3.81, 7.39], [3.2, 5.34, 7.62], [1.08, 1.25, 8.3], [3.2, 2.77, 8.59], [1.06, 5.87, 9.08], [3.2, 0.21, 9.46], [1.07, 3.3, 10.07], [3.2, 4.82, 10.22], [1.11, 0.78, 10.94], [3.2, 2.28, 11.31], [1.06, 2.78, 12.83], [3.2, 4.41, 12.83], [3.2, 2.31, 14.36], [3.2, 6.92, 13.89], [1.05, 5.42, 14.04], [1.1, 0.81, 14.72], [5.31, -1.77, 11.61], [3.2, 4.86, 15.44], [1.07, 3.35, 15.59], [3.2, 0.26, 16.2], [1.06, 5.92, 16.58], [3.2, 2.83, 17.07], [1.08, 1.31, 17.35], [3.2, 5.41, 18.04], [1.07, 3.87, 18.27], [3.2, 0.79, 18.81], [1.07, 6.43, 19.21], [3.2, 3.35, 19.73], [1.07, 1.83, 19.96], [3.2, 5.9, 20.68], [1.07, 4.38, 20.94], [3.2, 1.3, 21.38], [1.06, 6.95, 21.82], [3.2, 3.89, 22.42], [1.07, 11.98, 2.04], [3.2, 13.46, 2.31], [1.06, 9.4, 3.1], [3.2, 10.95, 3.27], [1.07, 14.01, 3.8], [3.2, 8.38, 4.24], [1.06, 11.46, 4.74], [3.2, 13.0, 4.99], [1.06, 8.91, 5.68], [3.2, 10.44, 5.93], [1.06, 13.52, 6.47], [3.2, 7.9, 6.8], [1.06, 10.96, 7.39], [3.2, 12.5, 7.63], [1.05, 8.41, 8.3], [3.2, 9.94, 8.6], [1.08, 13.03, 9.08], [3.2, 7.4, 9.33], [1.06, 10.45, 10.07], [3.2, 11.99, 10.24], [1.03, 7.93, 10.94], [3.2, 9.43, 11.29], [1.08, 12.54, 11.61], [3.2, 11.55, 12.83], [1.07, 9.94, 12.83], [7.46, 14.03, 11.76], [1.08, 12.58, 14.04], [3.2, 9.46, 14.38], [1.03, 7.96, 14.72], [3.2, 12.04, 15.42], [1.06, 10.5, 15.59], [3.2, 7.45, 16.32], [1.08, 13.08, 16.58], [3.2, 9.99, 17.06], [1.05, 8.46, 17.35], [3.2, 12.56, 18.03], [1.06, 11.03, 18.27], [3.2, 7.96, 18.84], [1.07, 13.58, 19.21], [3.2, 10.51, 19.73], [1.06, 8.98, 19.96], [3.2, 13.06, 20.68], [1.06, 11.54, 20.94], [3.2, 8.46, 21.38], [1.07, 14.11, 21.82], [3.2, 11.05, 22.42], [3.2, -0.06, 12.84]], "top_of_the_easiest_route_A": [[1.07, 2.71, 0.56], [3.2, 4.31, 0.59], [1.07, 0.13, 0.99], [3.2, 1.68, 1.77], [1.07, 2.33, 22.51], [3.2, 6.45, 23.43], [1.07, 4.99, 23.68], [3.2, 1.66, 23.88], [1.07, 9.87, 0.56], [3.2, 11.46, 0.59], [1.07, 7.28, 0.99], [3.2, 8.84, 1.77], [1.07, 9.48, 22.51], [3.2, 13.6, 23.43], [1.07, 12.14, 23.68], [3.2, 8.81, 23.88], [1.07, 4.82, 2.05], [3.21, 6.3, 2.32], [1.08, 2.24, 3.1], [3.21, 3.79, 3.27], [1.08, 6.85, 3.8], [3.22, 1.21, 4.24], [1.09, 4.3, 4.74], [3.22, 5.84, 5.0], [1.09, 1.74, 5.68], [3.22, 3.27, 5.93], [1.1, 6.35, 6.47], [3.23, 0.72, 6.81], [1.1, 3.8, 7.39], [3.24, 5.33, 7.64], [1.09, 1.24, 8.3], [3.24, 2.76, 8.59], [1.12, 5.86, 9.08], [3.21, 0.25, 9.38], [1.11, 3.25, 10.05], [3.25, 4.81, 10.22], [1.09, 0.76, 11.0], [3.22, 2.24, 11.3], [1.17, 5.28, 11.58], [3.16, 4.38, 12.83], [1.08, 2.77, 12.83], [3.24, 6.91, 12.28], [1.06, 5.57, 14.0], [3.25, 2.4, 14.44], [3.11, 4.89, 15.45], [1.02, 3.3, 15.55], [3.25, 0.3, 16.28], [1.02, 5.89, 16.6], [3.14, 2.85, 17.06], [1.04, 1.31, 17.34], [3.17, 5.42, 18.04], [1.03, 3.88, 18.28], [3.17, 0.81, 18.85], [1.04, 6.43, 19.21], [3.18, 3.36, 19.74], [1.04, 1.83, 19.94], [3.18, 5.91, 20.68], [1.05, 4.38, 20.95], [3.18, 1.32, 21.38], [1.06, 6.96, 21.82], [3.19, 3.9, 22.42], [1.07, 11.97, 2.04], [3.21, 13.46, 2.31], [1.08, 9.4, 3.1], [3.21, 10.95, 3.27], [1.08, 14.0, 3.8], [3.22, 8.36, 4.25], [1.09, 11.46, 4.74], [3.22, 12.99, 4.99], [1.09, 8.9, 5.68], [3.22, 10.43, 5.93], [1.1, 13.5, 6.47], [3.23, 7.87, 6.83], [1.1, 10.95, 7.38], [3.24, 12.48, 7.63], [1.11, 8.38, 8.3], [3.24, 9.91, 8.58], [1.11, 13.02, 9.08], [3.25, 7.37, 9.48], [1.1, 10.44, 10.07], [3.23, 11.96, 10.23], [1.22, 7.96, 10.91], [3.25, 9.46, 11.31], [1.08, 12.52, 11.62], [3.21, 11.6, 12.8], [1.06, 9.98, 12.8], [3.5, 13.98, 11.78], [0.93, 12.45, 14.04], [3.06, 9.61, 14.34], [1.07, 7.91, 14.61], [3.19, 12.04, 15.41], [1.04, 10.52, 15.68], [3.09, 7.42, 16.29], [1.03, 13.1, 16.55], [3.17, 9.99, 17.07], [1.04, 8.49, 17.37], [3.16, 12.57, 18.03], [1.04, 11.04, 18.27], [3.18, 7.96, 18.82], [1.05, 13.59, 19.21], [3.18, 10.52, 19.73], [1.04, 8.99, 19.96], [3.18, 13.06, 20.68], [1.05, 11.54, 20.96], [3.19, 8.47, 21.38], [1.05, 14.11, 21.82], [3.19, 11.05, 22.42], [0.37, 0.62, 14.44], [2.62, 0.02, 13.87]]}, "notes_on_the_results": {"doubts": ["For Nb in place of Ru, with one Ru vacancy, at the boundary: its highest hop along [0001] moves 4 atoms at once, by 9.6 Å in all, in a cell only 8.3 Å wide, so its barrier may depend on that width.", "For Nb as an interstitial, or on a site beside an interstitial Ru atom, at the boundary: in this narrow cell it can travel through its periodic image, by a closed row of displaced atoms or by leaving a part of itself behind, which is no lone defect's route. Such forms, and the hops whose proposed paths do so, were set aside. ", "For Nb as an interstitial, or on a site beside an interstitial Ru atom, at the boundary: at its highest point along [4-510] the two sides have sheared by 0.6 Å, which one defect couldn't do to a wide boundary, so that barrier may depend on the cell's width.", "For Nb as an interstitial, or on a site beside an interstitial Ru atom, at the boundary: its highest hop along [0001] moves 3 atoms at once, by 6.4 Å in all, in a cell only 8.3 Å wide, so its barrier may depend on that width."]}, "run_times": ["search for forms and paths on the learned potential PET-MAD, 45 runs (95 to 109 atoms): 2 to 2,195 s each on 8 vCPUs (AMD EPYC, AMD EPYC 9755, Intel Xeon).", "search for forms and paths on the learned potential PET-MAD, 4 runs (107 to 109 atoms): 25 to 3,605 s each on 16 vCPUs (AMD EPYC, AMD EPYC 9755, Intel Xeon).", "force constants on the learned potential PET-MAD, from which DFT's optimiser starts, 34 runs (107 to 109 atoms): 28 to 146 s each on 8 vCPUs (AMD EPYC, AMD EPYC 9755, Intel Xeon).", "r²SCAN relaxations of forms, paths and saddles in the DFT code, 49 runs (107 to 109 atoms): 10 to 217 s each on one H100.", "r²SCAN single point, with a search for lower electronic states, in the DFT code, 23 runs (107 to 109 atoms): 36 to 56 s each on one H100.", "PBEsol stresses of the perfect crystal, for its lattice, in the DFT code (2 atoms): 13 s on 16 vCPUs (AMD EPYC).", "PBEsol single point, with a search for lower electronic states, in the DFT code, 13 runs (95 to 109 atoms): 238 to 856 s each on 8 vCPUs (AMD EPYC, AMD EPYC 9755, Intel Xeon).", "RPBE stresses of the perfect crystal, for its lattice, in the DFT code (2 atoms): 13 s on 16 vCPUs (AMD EPYC).", "RPBE single point, with a search for lower electronic states, in the DFT code, 13 runs (95 to 109 atoms): 251 to 996 s each on 8 vCPUs (AMD EPYC, AMD EPYC 9755, Intel Xeon).", "r²SCAN single point, with a search for lower electronic states, in the DFT code (108 atoms): 37 s on one H200.", "r²SCAN relaxations of forms, paths and saddles in the DFT code, 8 runs (95 to 96 atoms): 183 to 802 s each on 8 vCPUs (AMD EPYC, AMD EPYC 9755).", "r²SCAN single point, with a search for lower electronic states, in the DFT code, 8 runs (95 to 96 atoms): 676 to 1,221 s each on 8 vCPUs (AMD EPYC, AMD EPYC 9755)."]}